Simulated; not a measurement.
{"formula": "AgHg2AlSe4", "space_group": "I-42m", "property": "lattice thermal conductivity", "of": {"temperature_K": 300}, "method": {"name": "the phonons' Boltzmann equation with three-phonon, four-phonon and isotope scattering, and wave-like tunnelling between branches, on forces from r²SCAN+rVV10", "program": "The DFT code, phono3py 4.13 and FourPhonon 1.3, with our own scripts for the force constants", "known_error": "In our tests near 300 K, some in PBEsol, crystals that were too anharmonic for this method or had imaginary modes came out at 0.3 to 4 times the measured value."}, "notes": ["The crystal is taken as perfectly ordered, and any mixing of its elements on one kind of site, as in a solid solution, would usually lower the conductivity, and greatly if their masses differ widely.", "Wavevectors q are in the reciprocal axes of the conventional cell.", "The values leave out spin–orbit coupling.", "The remaining notes are on the crystal's structure and ground state.", "r²SCAN+rVV10 puts Cu's and Ag's filled d levels too high, so such a compound's gap is typically 0.6 to 1.1 eV too narrow, and can close."], "caution": "Some of these results are doubtful; see the notes after them.", "values": {"conductivity_W_per_m_K": null}, "structure": {"cell": {"a": 6.065, "c": 11.549}, "sites": [["Ag", "2a", 0, 0, 0], ["Hg", "4d", 0, 0.5, 0.25], ["Al", "2b", 0, 0, 0.5], ["Se", "8i", 0.233, 0.233, 0.3857]], "relaxed_in": "r²SCAN+rVV10", "starting_structure": "a calculated one from the Alexandria database"}, "ground_state": {"method": "r²SCAN+rVV10", "program": "dft", "energy_above_hull_meV_per_atom": 17, "magnetic_order": "none"}, "notes_on_the_results": {"notes": ["The conductivity isn't settled, since at 300 K the calculated widths of its phonons are on average 13.0% of their frequencies, and we trust this perturbation theory only up to 8%. Without four-phonon scattering, whose calculated rates are unsure once they are so high, the mean width would be 7.4%. The fitted force constants give no imaginary phonon.", "The solution itself came to 0.28 W/(m K), as a mean over directions. That and the figures below may be far off, and count as no values. In our tests, crystals that were too anharmonic mostly came out at 0.4 to 0.9 times their measured conductivities, but CuI at 4 times. The force constants were fitted to the forces in 140 randomly displaced supercells, with Born charges found by perturbation theory with r²SCAN.", "By direction, the solution came to 0.31 W/(m K) in the plane of a and b, and 0.22 along c.", "The heat capacity is 1.48 MJ/(m³ K). In displacements as large as classical thermal motion's, the cubic forces are 25% of the harmonic ones. The strongest bonds set that figure, which says little of a loosely held atom. Over all the modes, most of which carry little heat, the phonons' widths are on average 13.0% of their frequencies, and would be 7.4% without four-phonon scattering. Four-phonon collisions make 46% of the scattering of those that carry the heat.", "Half of the heat is carried by phonons below 48 cm⁻¹, and nine tenths below 115, in a spectrum that reaches 363 and whose widest gap runs from 206 to 330. Half is carried by free paths of over 1.5 nm, in modes that hold 2.6% of the heat capacity. Half is carried by phonons that are faster than 0.98 km/s, and half by those that live longer than 1.3 ps. These medians follow whichever modes still carry the heat, so more scattering can raise them.", "By frequency, in steps of 20 cm⁻¹ from zero, the shares of the heat are 23, 24, 16, 23, 3, 3, 1, 2 and 2%, with 3% above 180. By branch, counted from the lowest at each wavevector, the first 6 carry 14, 7, 5, 3, 5 and 14%, and the other 18 together 52%.", "These are the 8 modes with the largest shares of the heat on this mesh of 1,210 wavevectors, each with its number of equivalent wavevectors, its frequency, speed and lifetime, and their joint share: branch 6 at q = (1/11, 0, 1/5), ×8, 25 cm⁻¹, 2.9 km/s, 3.8 ps, 5.1%; branch 1 at q = (1/11, 0, 1/5), ×8, 8 cm⁻¹, 0.98 km/s, 17 ps, 2.7%; branch 1 at q = (1/11, 0, 0), ×4, 7 cm⁻¹, 1.3 km/s, 15 ps, 2.2%; branch 6 at q = (1/11, 1/11, 1/5), ×8, 32 cm⁻¹, 2.6 km/s, 1.7 ps, 1.7%; branch 6 at q = (1/11, 1/11, 0), ×4, 24 cm⁻¹, 2.6 km/s, 3.0 ps, 1.6%; branch 9 at q = (3/11, 1/11, 1/5), ×16, 64 cm⁻¹, 2.0 km/s, 1.6 ps, 1.4%; branch 9 at q = (2/11, 1/11, 2/5), ×16, 63 cm⁻¹, 2.0 km/s, 1.6 ps, 1.4%; branch 5 at q = (0, 0, 1/5), ×2, 18 cm⁻¹, 3.0 km/s, 2.4 ps, 1.1%. The modes nearest Γ also stand for the longer waves that the mesh misses, so their shares, and those of the lowest frequencies, depend on the mesh. The four-phonon rates are sampled at random, so the lifetime and share of a mode that is scattered mostly that way can be far off.", "It would be 84% higher without four-phonon scattering, the same with one isotope of each element, and 1% lower by relaxation times, which treat every collision as resisting the flow. Tunnelling between modes gives 53% of it, or 0.15 W/(m K), which is left out of the shares of the heat above. Our own correction for the longest sound waves, which phono3py's mesh samples poorly, gives 3% of the conductivity. In grains of 100 nm, whose walls scatter every phonon, it is 0.27 W/(m K), or 96% as much. Of the heat in those grains, tunnelling aside, half is carried below 49 cm⁻¹ and nine tenths below 116, and the lowest three branches carry 26%. With the bulk crystal's tunnelling, the conductivity within such a grain is 0.30 W/(m K) along a, 0.30 along b and 0.21 along c. Tunnelling isn't calculated again for the mean values without four-phonon scattering, with one isotope of each element and in grains, but is held at 0.15 W/(m K).", "By the fitted force constants, the lowest optical mode at Γ is 14 cm⁻¹, moving the atoms mostly perpendicular to c, with 37% of its kinetic energy on Hg, 36% on Ag and 25% on Se; and the lowest mode of the waves that double the cell, at the zone-boundary point q = (0, 0, 1), is 5 cm⁻¹, moving the atoms mostly along c, with 85% of its kinetic energy on Hg and 15% on Se. Under 40 cm⁻¹ the fit can be off by tens of cm⁻¹, and can hide a weak instability.", "At 300 K its phonons are strongly damped. Heat then also shifts their frequencies, which is left out, and can change the value by a third or more.", "Its harmonic spectrum, by frozen waves, leaves it unsettled whether any mode is imaginary. The lowest came out at 3i cm⁻¹ at the zone-boundary point q = (0, 0, 1)."]}, "run_times": {"this_property": ["Drawing of randomly displaced supercells: 1 s on 4 vCPUs (AMD EPYC).", "r²SCAN+rVV10 single point, 144 runs: from 16 s (32 atoms, 16 k-points) to 91 s (40 atoms, 60 k-points) on 16 vCPUs (AMD EPYC), summing to 73 min.", "r²SCAN DFPT permittivity and Born charges with their ground state (8 atoms, 200 k-points, further k-points of its own for the field's response): 31 s on 16 vCPUs (AMD EPYC).", "phono3py and FourPhonon, phonon Boltzmann transport with three-phonon scattering and randomly sampled four-phonon processes, after a fit of force constants to given forces (8 atoms, 1,210 three-phonon q-points): 2.5 min on 16 vCPUs (Intel Xeon).", "Together these used 20 vCPU-hours."]}}